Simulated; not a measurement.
{"formula": "SrAl2SiS6", "space_group": "C2/c", "property": "surface energy and band edges", "of": {"face": "(1 3 1)", "termination": "S, with Sr at 1.86 Å beneath it as cut"}, "method": {"name": "r²SCAN+rVV10 on a slab, with HSE06 for the band edges that are marked so", "program": "dft", "known_error": "In our tests on ten faces, ionisation energies were on average 0.4 eV off in HSE06 and 0.8 in r²SCAN, and up to 1.1 and 1.7 too low (MgO), and seven faces' affinities 0.3 and 0.4 eV off on average, and up to 0.9 and 1.2; the surface energy is untested."}, "notes": ["The band edges are the crystal's own, and leave out the face's states in the gap.", "The cut isn't flat, but goes round some atoms.", "The slab is bare and stoichiometric. A learned potential (PET-OMat) chose its cut and starting positions, from which r²SCAN+rVV10 relaxed it, with its middle held. A reconstruction may have been missed.", "The remaining notes are on the crystal's structure and ground state.", "The gap in r²SCAN+rVV10 is typically 20 to 30% too narrow, by our tests."], "caution": "Some of these results are doubtful; see the notes after them.", "values": {"surface_energy_J_per_m2": 0.55, "ionisation_energy_eV": 7.08, "electron_affinity_eV": 3.8, "ionisation_energy_hse06_eV": 7.51, "electron_affinity_hse06_eV": 3.56, "gap_at_face_eV": 2.65, "filled_surface_states_above_valence_top_eV": 0.63, "tensile_surface_stress_averaged_over_directions_N_per_m": 0.2, "outer_atoms_move_out_from_slab_middle_A": {"S": -0.18}}, "structure": {"cell": {"a": 12.425, "b": 13.017, "c": 6.716, "beta": 115.27}, "sites": [["Sr", "4e", 0, 0.1463, 0.25], ["Al", "8f", 0.2349, 0.0854, 0.8668], ["Si", "4e", 0, 0.6962, 0.25], ["S", "8f", 0.0745, 0.3837, 0.0545], ["S", "8f", 0.1397, 0.2312, 0.6952], ["S", "8f", 0.1589, 0.0333, 0.0946]], "relaxed_in": "r²SCAN+rVV10", "starting_structure": "a calculated one from the Alexandria database", "slab": {"atoms": 120, "thickness_A": 18.9, "surface_cell": {"a": 9.51, "b": 16.45, "gamma": 95.2}}}, "ground_state": {"method": "r²SCAN+rVV10", "program": "dft", "energy_above_hull_meV_per_atom": 81, "magnetic_order": "none"}, "notes_on_the_results": {"notes": ["Relaxing moves Al atoms by up to 1.3 Å, so the values are of a face that has rearranged, and may no longer end as it was cut.", "The surface stress isn't converged with thickness: a thinner slab gives 0.0 N/m.", "The cut breaks 3.9 Al–S (2.23 to 2.27 Å) and 2.6 Sr–S (2.96 to 3.29 Å) bonds per nm², besides 1.3 Sr–S (3.63 Å) contacts, for the two new faces together.", "Another cut of this face, which the learned potential puts about as low or lower, wasn't calculated to the end or failed a check."]}, "run_times": {"this_property": ["The learned potential PET-OMat, first guess at the structure, which DFT may not use (20 atoms): 15 s on 4 vCPUs (AMD EPYC).", "The learned potential PET-OMat, screening and relaxations of candidate slabs, 3 runs (at most 128 atoms): from 84 s (1 face) to 8.7 min (14 faces) on 16 vCPUs (Intel Xeon), summing to 12 min.", "r²SCAN+rVV10 relaxation in a fixed cell, 6 runs (cell with vacuum): from 54 s (40 atoms, 6 k-points, 19 steps) to 96 s (80 atoms, 2 k-points, 8 steps) on 16 vCPUs (Intel Xeon), summing to 7.1 min.", "r²SCAN+rVV10 single point, 10 runs: from 7 s (20 atoms, 48 k-points) to 88 s (120 atoms, 6 k-points, cell with vacuum) on 16 vCPUs (Intel Xeon), summing to 7.4 min.", "r²SCAN+rVV10 single point (20 atoms, 3×3×3 k-mesh): 13 s on 4 vCPUs (Intel Xeon).", "r²SCAN+rVV10 single point with band energies, 2 runs (6 k-points, bands at 14 k-points, cell with vacuum): 1.9 min (100 atoms) and 5.6 min (120 atoms) on 16 vCPUs (Intel Xeon).", "r²SCAN+rVV10 single point with band energies, 2 runs (20 atoms, bands at 1 k-point): 11 s (12 k-points) and 14 s (18 k-points) on 4 vCPUs (Intel Xeon).", "HSE06 single point, 3 runs: from 14 s (20 atoms, 12 k-points) to 3.1 min (80 atoms, 2 k-points, cell with vacuum) on 16 vCPUs (Intel Xeon), summing to 4.6 min.", "Together these used 10 vCPU-hours.", "These runs were for 4 cuts of its faces together."]}}